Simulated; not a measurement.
{"case": "B in place of Ge or Si at the interface of Ge on Si(110)", "method": "The results below are calculated by density functional theory, and not measured. Each follows the name of its functional. The learned potential PET-MAD relaxed 185 starting structures. From its lowest and displacements of the best, r²SCAN in our DFT code (PAW, 500 eV, Gaussian smearing of 0.1 eV) relaxed 20 to 0.02 eV/Å on a shifted 3×3 k-mesh, and gave the listed sites' values on 9×6. The cell keeps the clean superlattice's size. HSE06, also in our DFT code, ran on the whole cell at r²SCAN's structures. Its value is its difference from r²SCAN on 3×3, added to r²SCAN's. Taking that on 2×2 instead moves the energies and shifts that are given by up to 0.02 eV. Band edges are the bulk crystal's in the same functional, placed in the cell by the potential at its atoms. For the lower density, only each region's lowest site, and any undistorted rival of a distorted one, were relaxed again by r²SCAN in a wider cell, with spin where they had it and values on 4×4. The meshes leave a change of under about 0.03 eV between the densities unresolved. A site has spin only where a moment is given. Nothing has spin–orbit coupling.", "check_against_measurements": "Eight partition energies, of B, P and As between Si or Ge and SiGe and of Be and Zn at junctions on GaAs and InP, were compared with values worked out from measured concentrations, after scaling to the measured alloy where that differed. r²SCAN had the preferred side right in all eight and missed them by 0.05 eV (root mean square), and HSE06 by 0.07 eV, against 0.12 eV for guessing no preference. Arsenic was tested only against Ge, and the values on Si are means over two ordered alloys, of which that with 25% Ge gave P no preference. No measurement tested the segregation energies to the interface itself, the shifts, the offsets, any interstitial, any other dopant or host, or any other sort of junction.", "numerical_checks": "In 13 cases at such junctions, r²SCAN single points in VASP came within 0.02 eV of our DFT code's for one segregation energy each and any shift, and a finer k-mesh moved those by up to 0.02 eV. A longer search found no lower site for that energy. In eight more, with Li, Na, Cu, Br, Tl, Pb, Sc and Cd, r²SCAN in VASP came within 0.03 eV.", "limits": "This is one ordered interface at 0 K, with one dopant atom in each cell. It has no steps, dislocations, vacancies, clusters or second phases, which can dominate a real sample, and nothing tests whether so much of the dopant would dissolve.", "interface": "Calculated figures here are r²SCAN's, unless another method is named. The cell is a coherent (110) superlattice of 27 Å of Si and 29 Å of Ge, in the diamond structure, at r²SCAN's lattice constant of Si (a = 5.444 Å). The Ge is compressed by 4.1% in the plane. In r²SCAN the clean cell has a gap of only 0.04 eV on a k-mesh through Γ, so a small shift of the bands can move charge between the layers. The strained Ge's own valence and conduction bands overlap slightly in r²SCAN. The atoms and the period were relaxed in r²SCAN from the ideal lattice's sites. No intermixed or stepped interface was tried, and there are no dislocations.", "definitions": "The segregation energy is that of the cell with B on the lowest site found at the interface, less that with it on the lowest found in one side's interior, both in place of Ge or Si. It is negative where the dopant prefers the interface, which reaches from about 5.0 Å under the boundary to 4.1 Å over it. The boundary is the height at which Si, below, meets Ge. The energies in sites count from that lowest site at the interface. Every cell is neutral and has one dopant, so in an interior too the dopants form a sheet. Its carriers can pass to the other side, 1 to 2 nm away, so that reference isn't a bulk crystal's at a set Fermi level. The shift is the rise that the dopant gives to the bands of Ge against those of Si, from the electrostatic potential at each side's deep atoms, followed along its slope to the boundary. Only one of the cell's two interfaces is doped. An offset is the edge of Ge less that of Si. B was also tried as an interstitial, with DFT only where the potential put that near the lowest. Sites that replace different atoms are compared at the chemical potentials that the crystals Si and Ge set.", "dopant_density_in_1e14_per_cm2": 1.59, "segregation_energy_eV": {"from the interior of Si": {"r2SCAN": -0.4, "HSE06": -0.47}, "from the interior of Ge": {"r2SCAN": 0.13, "HSE06": 0.14}}, "band_offset_shift_eV": {"r2SCAN": null, "HSE06": null}, "lowest_site_at_the_interface": {"relaxed_in": "r2SCAN", "place": "the second atomic layer of Ge", "sort": "in place of Ge", "height_over_the_boundary_A": 3.0, "neighbours": "4 Ge at 2.10 to 2.12 Å", "replaces_atom": 91}, "partition_energy_eV": {"inside Ge less inside Si": {"r2SCAN": -0.53, "HSE06": -0.61}}, "band_offsets_eV": {"r2SCAN": {"clean": {"valence": 0.85, "conduction": 0.02}}, "HSE06": {"clean": {"valence": 0.9, "conduction": -0.02}}}, "at_a_lower_density_in_r2SCAN": {"dopant_density_in_1e14_per_cm2": 0.8, "segregation_energy_eV": {"from the interior of Si": -0.3, "from the interior of Ge": 0.1}, "band_offset_shift_eV": null, "neighbours_at_the_interface": "4 Ge at 2.09 to 2.13 Å"}, "sites": [{"relaxed_in": "r2SCAN", "place": "the interior of Si", "sort": "in place of Si", "height_over_the_boundary_A": -14.4, "neighbours": "4 Si at 2.08 to 2.09 Å", "replaces_atom": 37, "counts_as_the_interface": false, "energy_eV": {"r2SCAN": 0.4, "HSE06": 0.47}}, {"relaxed_in": "r2SCAN", "place": "the fifth atomic layer of Si", "sort": "in place of Si", "height_over_the_boundary_A": -8.7, "neighbours": "4 Si at 2.08 to 2.09 Å", "replaces_atom": 55, "counts_as_the_interface": false, "energy_eV": {"r2SCAN": 0.37}}, {"relaxed_in": "r2SCAN", "place": "the third atomic layer of Si", "sort": "in place of Si", "height_over_the_boundary_A": -4.8, "neighbours": "4 Si at 2.08 to 2.09 Å", "replaces_atom": 67, "counts_as_the_interface": true, "energy_eV": {"r2SCAN": 0.28}, "band_offset_shift_eV": {"r2SCAN": null}}, {"relaxed_in": "r2SCAN", "place": "the second atomic layer of Si", "sort": "in place of Si", "height_over_the_boundary_A": -2.9, "neighbours": "4 Si at 2.06 to 2.08 Å", "replaces_atom": 73, "counts_as_the_interface": true, "energy_eV": {"r2SCAN": 0.17}, "band_offset_shift_eV": {"r2SCAN": null}}, {"relaxed_in": "r2SCAN", "place": "the first atomic layer of Si", "sort": "in place of Si", "height_over_the_boundary_A": -1.0, "neighbours": "3 Si at 2.07 to 2.08 Å and 1 Ge at 2.12 Å", "replaces_atom": 79, "counts_as_the_interface": true, "energy_eV": {"r2SCAN": 0.08}, "band_offset_shift_eV": {"r2SCAN": null}}, {"relaxed_in": "r2SCAN", "place": "the first atomic layer of Ge", "sort": "in place of Ge", "height_over_the_boundary_A": 1.0, "neighbours": "1 Si at 2.07 Å and 3 Ge at 2.11 Å", "replaces_atom": 85, "counts_as_the_interface": true, "energy_eV": {"r2SCAN": 0.06, "HSE06": 0.06}, "band_offset_shift_eV": {"r2SCAN": null, "HSE06": null}}, {"relaxed_in": "r2SCAN", "place": "the second atomic layer of Ge", "sort": "in place of Ge", "height_over_the_boundary_A": 3.0, "neighbours": "4 Ge at 2.10 to 2.12 Å", "replaces_atom": 91, "counts_as_the_interface": true, "energy_eV": {"r2SCAN": 0.0, "HSE06": 0.0}, "band_offset_shift_eV": {"r2SCAN": null, "HSE06": null}}, {"relaxed_in": "r2SCAN", "place": "the interior of Ge", "sort": "in place of Ge", "height_over_the_boundary_A": 13.3, "neighbours": "4 Ge at 2.09 to 2.12 Å", "replaces_atom": 121, "counts_as_the_interface": false, "energy_eV": {"r2SCAN": -0.13, "HSE06": -0.14}}], "change_in_an_electrons_potential_energy": {"about": "In r²SCAN, with the dopant on that lowest site: the median over the other atoms in slices of 4 Å, against the deep atoms of Si.", "height_over_the_boundary_A": [-25, -21, -17, -13, -10, -6, -2, 2, 6, 10, 14, 18, 23, 27], "eV": [-0.16, -0.11, -0.06, 0.0, 0.06, 0.12, 0.2, 0.25, 0.1, -0.09, -0.18, -0.22, -0.23, -0.2]}, "why_null": ["For r²SCAN's shift, HSE06's shift, the lower density's shift and a shift in sites: the doped cell has a partly filled band or bent bands, so that the shift depends on where it's read."], "structures": {"about": "Cartesian positions in Å, both relaxed in r²SCAN. The doped one has the lowest site at the interface, and began from PET-MAD's relaxed structure. Atoms count from 1.", "cell": [[6.668, 0.0, 0.0], [0.0, 9.4299, 0.0], [0.0, 0.0, 55.6069]], "boundary_z": 26.69, "clean": ["Si -0.008 0.008 0.714", "Si 2.214 3.151 0.714", "Si 4.436 6.295 0.714", "Si 4.455 8.639 0.714", "Si 0.010 2.352 0.714", "Si 2.232 5.495 0.714", "Si 1.113 8.643 2.623", "Si 3.336 2.357 2.623", "Si 5.559 5.500 2.623", "Si 3.331 0.003 2.623", "Si 5.554 3.147 2.623", "Si 1.109 6.290 2.623", "Si 4.445 8.645 4.545", "Si -0.001 2.358 4.545", "Si 2.222 5.502 4.545", "Si -0.001 0.001 4.545", "Si 2.222 3.145 4.545", "Si 4.444 6.288 4.545", "Si 3.334 0.001 6.469", "Si 5.557 3.144 6.469", "Si 1.111 6.287 6.470", "Si 1.111 8.645 6.469", "Si 3.333 2.359 6.469", "Si 5.556 5.502 6.469", "Si -0.001 0.000 8.394", "Si 2.222 3.144 8.394", "Si 4.445 6.287 8.394", "Si 4.444 8.645 8.394", "Si -0.001 2.358 8.394", "Si 2.222 5.501 8.394", "Si 1.110 8.644 10.318", "Si 3.333 2.358 10.318", "Si 5.556 5.501 10.318", "Si 3.333 0.000 10.319", "Si 5.556 3.143 10.319", "Si 1.111 6.287 10.319", "Si 4.444 8.644 12.243", "Si -0.001 2.357 12.243", "Si 2.222 5.501 12.243", "Si 0.000 0.000 12.243", "Si 2.223 3.144 12.243", "Si 4.445 6.287 12.243", "Si 3.333 0.000 14.168", "Si 5.556 3.143 14.168", "Si 1.110 6.286 14.168", "Si 1.110 8.644 14.168", "Si 3.332 2.357 14.168", "Si 5.555 5.501 14.168", "Si -0.001 0.000 16.092", "Si 2.222 3.143 16.092", "Si 4.445 6.287 16.092", "Si 4.444 8.644 16.092", "Si -0.001 2.357 16.092", "Si 2.222 5.501 16.092", "Si 1.110 8.644 18.017", "Si 3.333 2.357 18.017", "Si 5.555 5.500 18.017", "Si 3.333 0.000 18.017", "Si 5.556 3.143 18.016", "Si 1.111 6.286 18.017", "Si 4.444 8.644 19.941", "Si -0.001 2.357 19.941", "Si 2.221 5.500 19.941", "Si -0.001 -0.001 19.941", "Si 2.222 3.143 19.941", "Si 4.444 6.286 19.941", "Si 3.334 0.000 21.865", "Si 5.556 3.143 21.866", "Si 1.110 6.287 21.866", "Si 1.111 8.644 21.865", "Si 3.334 2.357 21.865", "Si 5.556 5.500 21.865", "Si -0.004 0.001 23.787", "Si 2.219 3.144 23.787", "Si 4.442 6.288 23.787", "Si 4.447 8.641 23.787", "Si 0.001 2.354 23.787", "Si 2.224 5.498 23.788", "Si 1.119 8.637 25.697", "Si 3.342 2.350 25.696", "Si 5.565 5.492 25.696", "Si 3.324 0.006 25.696", "Si 5.546 3.148 25.696", "Si 1.101 6.293 25.696", "Ge 4.414 8.664 27.679", "Ge -0.031 2.378 27.678", "Ge 2.192 5.520 27.678", "Ge 0.029 -0.022 27.678", "Ge 2.251 3.121 27.678", "Ge 4.474 6.265 27.678", "Ge 3.356 -0.017 29.737", "Ge 5.579 3.126 29.737", "Ge 1.133 6.270 29.737", "Ge 1.086 8.660 29.737", "Ge 3.309 2.374 29.737", "Ge 5.531 5.516 29.737", "Ge 0.020 -0.015 31.788", "Ge 2.242 3.128 31.788", "Ge 4.465 6.271 31.787", "Ge 4.422 8.659 31.788", "Ge -0.024 2.372 31.788", "Ge 2.199 5.515 31.788", "Ge 1.089 8.659 33.836", "Ge 3.311 2.373 33.836", "Ge 5.534 5.515 33.836", "Ge 3.354 -0.014 33.837", "Ge 5.576 3.128 33.837", "Ge 1.131 6.272 33.836", "Ge 4.422 8.659 35.885", "Ge -0.023 2.372 35.886", "Ge 2.199 5.515 35.885", "Ge 0.019 -0.015 35.885", "Ge 2.242 3.128 35.885", "Ge 4.465 6.272 35.885", "Ge 3.354 -0.015 37.935", "Ge 5.577 3.128 37.935", "Ge 1.131 6.272 37.934", "Ge 1.089 8.659 37.934", "Ge 3.311 2.372 37.935", "Ge 5.533 5.516 37.934", "Ge 0.020 -0.015 39.984", "Ge 2.243 3.128 39.984", "Ge 4.465 6.272 39.984", "Ge 4.423 8.659 39.984", "Ge -0.023 2.372 39.984", "Ge 2.199 5.515 39.984", "Ge 1.089 8.659 42.033", "Ge 3.311 2.372 42.033", "Ge 5.534 5.515 42.033", "Ge 3.354 -0.015 42.033", "Ge 5.577 3.128 42.033", "Ge 1.131 6.272 42.033", "Ge 4.423 8.659 44.082", "Ge -0.022 2.372 44.082", "Ge 2.200 5.516 44.082", "Ge 0.021 -0.015 44.083", "Ge 2.243 3.128 44.082", "Ge 4.466 6.272 44.082", "Ge 3.355 -0.015 46.131", "Ge 5.578 3.128 46.132", "Ge 1.132 6.272 46.132", "Ge 1.090 8.659 46.132", "Ge 3.312 2.372 46.131", "Ge 5.534 5.515 46.131", "Ge 0.022 -0.014 48.181", "Ge 2.244 3.128 48.180", "Ge 4.466 6.272 48.180", "Ge 4.424 8.659 48.180", "Ge -0.021 2.373 48.180", "Ge 2.201 5.516 48.180", "Ge 1.091 8.659 50.229", "Ge 3.313 2.373 50.229", "Ge 5.535 5.516 50.229", "Ge 3.356 -0.015 50.229", "Ge 5.579 3.128 50.229", "Ge 1.133 6.271 50.229", "Ge 4.422 8.661 52.279", "Ge -0.023 2.374 52.279", "Ge 2.199 5.518 52.279", "Ge 0.024 -0.016 52.279", "Ge 2.247 3.127 52.279", "Ge 4.469 6.270 52.279", "Ge 3.365 -0.020 54.339", "Ge 5.587 3.122 54.339", "Ge 1.142 6.266 54.339", "Ge 1.082 8.665 54.339", "Ge 3.305 2.379 54.339", "Ge 5.527 5.522 54.339"], "doped": ["Si -0.061 0.053 0.646", "Si 2.162 3.196 0.646", "Si 4.384 6.339 0.646", "Si 4.402 8.684 0.646", "Si -0.044 2.398 0.646", "Si 2.179 5.541 0.646", "Si 1.061 8.689 2.559", "Si 3.283 2.402 2.559", "Si 5.506 5.546 2.559", "Si 3.280 0.048 2.559", "Si 5.502 3.191 2.559", "Si 1.057 6.335 2.559", "Si 4.392 8.691 4.485", "Si -0.053 2.404 4.485", "Si 2.170 5.547 4.485", "Si -0.052 0.046 4.485", "Si 2.171 3.190 4.485", "Si 4.393 6.333 4.485", "Si 3.282 0.046 6.414", "Si 5.505 3.189 6.413", "Si 1.060 6.333 6.414", "Si 1.058 8.691 6.414", "Si 3.281 2.404 6.413", "Si 5.503 5.548 6.414", "Si -0.052 0.046 8.343", "Si 2.171 3.189 8.342", "Si 4.394 6.333 8.342", "Si 4.392 8.691 8.344", "Si -0.053 2.404 8.342", "Si 2.169 5.548 8.342", "Si 1.058 8.691 10.272", "Si 3.281 2.404 10.271", "Si 5.503 5.548 10.271", "Si 3.282 0.046 10.273", "Si 5.505 3.189 10.271", "Si 1.060 6.333 10.271", "Si 4.392 8.691 12.203", "Si -0.053 2.404 12.199", "Si 2.169 5.548 12.199", "Si -0.052 0.046 12.201", "Si 2.171 3.189 12.199", "Si 4.394 6.333 12.199", "Si 3.282 0.046 14.133", "Si 5.505 3.190 14.127", "Si 1.060 6.333 14.128", "Si 1.058 8.691 14.130", "Si 3.281 2.404 14.127", "Si 5.503 5.548 14.128", "Si -0.052 0.046 16.060", "Si 2.171 3.189 16.055", "Si 4.393 6.333 16.056", "Si 4.391 8.692 16.065", "Si -0.053 2.405 16.055", "Si 2.170 5.548 16.056", "Si 1.057 8.691 17.989", "Si 3.281 2.404 17.983", "Si 5.503 5.549 17.983", "Si 3.282 0.046 17.998", "Si 5.504 3.190 17.983", "Si 1.060 6.333 17.984", "Si 4.391 8.692 19.933", "Si -0.053 2.404 19.910", "Si 2.170 5.548 19.911", "Si -0.052 0.046 19.919", "Si 2.170 3.189 19.909", "Si 4.394 6.334 19.912", "Si 3.283 0.045 21.872", "Si 5.504 3.189 21.836", "Si 1.059 6.336 21.837", "Si 1.056 8.694 21.850", "Si 3.281 2.402 21.835", "Si 5.505 5.548 21.837", "Si -0.055 0.045 23.781", "Si 2.167 3.190 23.754", "Si 4.391 6.340 23.759", "Si 4.390 8.692 23.814", "Si -0.052 2.406 23.762", "Si 2.175 5.544 23.757", "Si 1.063 8.681 25.699", "Si 3.291 2.385 25.657", "Si 5.509 5.565 25.676", "Si 3.286 0.041 25.760", "Si 5.488 3.211 25.667", "Si 1.058 6.329 25.672", "Ge 4.276 8.805 27.878", "Ge -0.066 2.409 27.620", "Ge 2.160 5.528 27.645", "Ge -0.031 -0.005 27.698", "Ge 2.234 3.112 27.665", "Ge 4.412 6.383 27.645", "B 3.316 0.022 29.652", "Ge 5.498 3.135 29.654", "Ge 1.096 6.365 29.655", "Ge 1.316 8.800 29.651", "Ge 3.281 2.128 29.652", "Ge 5.483 5.556 29.654", "Ge -0.034 -0.002 31.599", "Ge 2.230 3.112 31.637", "Ge 4.405 6.384 31.656", "Ge 4.288 8.797 31.405", "Ge -0.061 2.405 31.682", "Ge 2.166 5.521 31.657", "Ge 1.029 8.706 33.668", "Ge 3.253 2.406 33.716", "Ge 5.474 5.594 33.697", "Ge 3.325 0.010 33.591", "Ge 5.519 3.187 33.705", "Ge 1.095 6.300 33.701", "Ge 4.360 8.714 35.692", "Ge -0.081 2.425 35.756", "Ge 2.149 5.562 35.762", "Ge -0.028 0.024 35.733", "Ge 2.194 3.167 35.767", "Ge 4.419 6.320 35.761", "Ge 3.306 0.026 37.773", "Ge 5.527 3.171 37.815", "Ge 1.083 6.317 37.815", "Ge 1.031 8.712 37.798", "Ge 3.258 2.418 37.819", "Ge 5.482 5.565 37.816", "Ge -0.030 0.029 39.860", "Ge 2.193 3.172 39.873", "Ge 4.417 6.317 39.870", "Ge 4.367 8.708 39.843", "Ge -0.076 2.421 39.871", "Ge 2.148 5.564 39.870", "Ge 1.035 8.707 41.918", "Ge 3.258 2.419 41.927", "Ge 5.481 5.564 41.926", "Ge 3.305 0.028 41.908", "Ge 5.526 3.173 41.926", "Ge 1.082 6.316 41.925", "Ge 4.369 8.707 43.970", "Ge -0.076 2.420 43.981", "Ge 2.148 5.563 43.980", "Ge -0.030 0.030 43.976", "Ge 2.193 3.172 43.982", "Ge 4.416 6.317 43.981", "Ge 3.305 0.029 46.029", "Ge 5.527 3.173 46.036", "Ge 1.082 6.316 46.036", "Ge 1.036 8.706 46.032", "Ge 3.259 2.419 46.036", "Ge 5.481 5.563 46.036", "Ge -0.030 0.030 48.089", "Ge 2.193 3.173 48.091", "Ge 4.416 6.317 48.091", "Ge 4.370 8.706 48.087", "Ge -0.075 2.420 48.091", "Ge 2.148 5.563 48.091", "Ge 1.036 8.706 50.144", "Ge 3.259 2.420 50.146", "Ge 5.482 5.563 50.146", "Ge 3.305 0.030 50.143", "Ge 5.527 3.173 50.146", "Ge 1.082 6.317 50.145", "Ge 4.368 8.708 52.200", "Ge -0.077 2.421 52.202", "Ge 2.146 5.564 52.202", "Ge -0.028 0.029 52.201", "Ge 2.195 3.172 52.202", "Ge 4.418 6.316 52.202", "Ge 3.312 0.025 54.265", "Ge 5.535 3.168 54.266", "Ge 1.090 6.311 54.266", "Ge 1.028 8.712 54.266", "Ge 3.251 2.425 54.266", "Ge 5.474 5.569 54.266"]}, "notes_on_the_results": {"warnings": ["In r²SCAN B lies lower inside Ge than on any site that was found at the interface."]}, "run_times": ["r²SCAN relaxation in our DFT code, 21 runs (168 atoms): 146 to 593 s each on 16 vCPUs (AMD EPYC, Intel Xeon).", "search of the dopant's sites with the learned potential PET-MAD (168 atoms): 442 s on 16 vCPUs (AMD EPYC).", "r²SCAN single point in our DFT code, 20 runs (2 to 168 atoms): 4 to 632 s each on 16 vCPUs (AMD EPYC, Intel Xeon).", "r²SCAN single point in our DFT code, 13 runs (168 to 336 atoms): 218 to 784 s each on 32 vCPUs (AMD EPYC).", "HSE06 single point in our DFT code, 5 runs (168 atoms): 231 to 445 s each on 60 vCPUs (AMD EPYC, Intel Xeon).", "HSE06 single point in our DFT code, 2 runs (2 atoms): 7 to 10 s each on 16 vCPUs (AMD EPYC).", "HSE06 single point in our DFT code, 5 runs (168 atoms): 98 to 130 s each on 32 vCPUs (AMD EPYC).", "r²SCAN relaxation in our DFT code, 4 runs (336 atoms): 156 to 258 s each on 32 vCPUs (AMD EPYC).", "r²SCAN band edges of a bulk crystal in our DFT code, 4 runs (2 atoms): 4 to 11 s each on 16 vCPUs (AMD EPYC).", "HSE06 band edges of a bulk crystal in our DFT code, 2 runs (2 atoms): 6 to 9 s each on 16 vCPUs (AMD EPYC)."]}